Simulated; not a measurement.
{"film": "amorphous In₂O₃", "defect": "one added H", "method": "Plane-wave PAW DFT in VASP 6.6.1, with the potentials In_d, Ga_d_GW, Zn, O and H, at 450 eV, in a periodic amorphous cell of about 72 metal atoms, made self-consistent at the one k-point (¼, ¼, ¼). Each run begins with a rough one in PBEsol, which in a charged cell gives a BRMIX warning, as it starts from neutral atoms. Every run is a single point at a structure that r²SCAN relaxed in our DFT code, in a cell that a learned potential had quenched. A defect's structure is a minimum from a search about one site. It needn't be the lowest there, nor its charge the stable one. The cell has one defect for about 100 O, and a uniform background cancels any charge. Its O are matched to the perfect film's by the least movement, which also names any vacant site, and a distance from the defect is from the nearest of that site and its H. r²SCAN and LAK are meta-GGAs, and HSE06 is a screened hybrid. A shift is a core electron's binding energy, as XPS sees it, less its element's mean in the perfect cell. An initial-state shift has no hole, and is that of the depth of r²SCAN's 1s level, for the metals too. A shift with the hole comes from the cost in total energy of taking an electron from one atom's O 1s, In 3d, Ga 2p or Zn 2p shell and out of the cell, while the valence electrons relax, without spin, and the atoms and the other core electrons are held. That cost less the 1s level's depth is set against its mean over eight O, or two atoms of that metal, drawn at random from the perfect cell, and the difference is added to the initial-state shift. A defect's cell is aligned with the perfect one on the levels of the half of the atoms that lie furthest from the defect. The atoms described are any hydroxyl's O, the nearest metal to any H on metal and, where electrons are trapped, the nearby metal or pair of metals whose spheres gain most s electrons in r²SCAN. Beside an H, those must also match the metals that hold the electrons in our DFT code. If that leaves no O or no metal, the most changed one is added, which is that within 4 Å whose 1s level the defect moves most, up or down. In, Ga and Zn count as bonded to O within 2.65, 2.35 and 2.5 Å, and to H within 2.45, 2.2 and 2.25, and H to O within 1.3.", "film's_making": "The film is modelled by 7 cubic, periodic and stoichiometric cells of 180 atoms, with no surface and no hydrogen of their own. A learned potential cooled each from a melt, at 30 K/ps from 1,900 to 700 K, at no pressure. Most compositions were cooled more slowly, but those like this one then tend to crystallise. 5 more of this film's cells were dropped for beginning to crystallise. r²SCAN relaxed the cells to zero pressure, though a cube keeps a shear stress of about 1 GPa, and aged them: it put a vacancy (neutral, and +2) or a proton at each O, or a hydride beside each metal atom, relaxed, undid that and relaxed again, and kept any form that was over 0.04 eV lower with no O–O or metal–metal bond. A wider search can still find lower ones. A sputtered or ALD film isn't made so, and its structure may differ.", "known_errors": "An initial-state shift can have the wrong sign beside a defect: in our first 450 or so defects, r²SCAN's hole added 0.4 to 1.0 eV at a hydroxyl, and took 0.3 to 1.0 eV from a metal with trapped electrons, 0.2 ± 0.1 from a hydride's metal and 0.1 ± 0.2 from an O beside a vacancy. Beside a charged defect that was alone, with no free carriers, the shifts would be roughly 0.2 eV higher for each positive charge and lower for each negative one, which can be 100% of them, and that isn't added. The few drawn atoms leave the zero of the shifts with a hole unsure by about 0.04 eV, or 8% of a shift of 0.5 eV. In five defects' cells, a cutoff of 600 eV or four k-points moved r²SCAN's shifts by at most 0.01 eV, or 2% of their mean size. Between gases, such shifts were within about 5% of those of PySCF with all electrons, though each metal had only two or three gases. No larger cell was tried, and no second code has repeated a film.", "lab_check": "Against hydroxyls' measured O 1s shifts in eight crystalline hydroxides and oxyhydroxides, r²SCAN's were 14% (0.16 eV) off on average, mostly too small, which passes our bar of 25%. LAK's and HSE06's were 12% off. In amorphous InGaZnO₄, ZnGa₂O₄ and ZnAl₂O₄, seven separations of O 1s from a metal's line, less the same in that metal's own oxide, were 92% (0.23 eV) off in r²SCAN, which misses that bar, though the sources themselves scatter by 0.1 to 0.3 eV. The shifts of metal–metal bonds in GaSe and InSe had the right sign and were 33% too small, but are too few for a test. No shift at a vacancy or a hydride was checked.", "series": "XPS shifts: added H atoms in amorphous In₂O₃", "cell": {"name": "cell 7, site 78", "atoms_with_no_defect": "In72 O108", "side_Å": 13.59, "film's_density_g/cm³": 6.77}, "charge": "−1", "hydrogen_is": "a hydroxyl", "atoms_within_4_Å_of_the_defect_or_described_below,_by_their_numbers_in_this_cell,_xyz_in_Å": "H 180: 0.00 0.00 0.00; O 107: 0.57 0.11 -0.78; O 109: 1.03 0.73 1.97; O 78: -1.93 1.52 0.14; In 28: 2.56 -0.17 0.45; In 3: -0.53 2.24 -1.33; O 74: -1.42 -2.11 -1.16; In 44: -2.65 -0.21 -0.96; In 15: 0.56 -2.06 -1.87; In 68: -0.55 2.19 1.75; O 127: -2.45 -1.04 1.06; In 53: -1.05 -2.62 0.94; O 114: 2.08 -2.16 -0.38; O 160: 0.58 3.09 0.11; O 97: -1.46 0.91 -2.70; O 179: 0.35 -2.34 2.50; O 90: 3.25 1.23 -1.01; In 40: 1.37 -0.78 3.54; O 88: 2.96 -1.45 2.19; O 95: 0.88 -1.23 -3.67; O 154: -2.15 1.53 3.00; In 63: 0.42 0.77 -3.98; In 62: 2.56 2.46 -2.63", "about_this_form": ["A wider search in r²SCAN has since found a lower form at this site and charge.", "Its H is bonded as at charge +1, and metals nearby trap the two further electrons. Except in Ga-rich films with no In, such forms nearly always lie over their site's form at +1 in HSE06, even with the Fermi level at the conduction edge.", "The film doesn't go back once this defect is undone, so its changes include a lasting rearrangement."], "atoms": [{"line": "O 1s of atom 107", "is": "a hydroxyl's O", "neighbours_(and_how_many_O_each_metal_has)": "In at 2.35 Å (7 O), In at 2.43 Å (5 O), In at 2.46 Å (5 O); H at 0.969 Å", "from_the_defect_Å": 0.97, "in_the_perfect_film": "In at 2.02 Å (5 O), In at 2.03 Å (5 O), In at 2.12 Å (5 O)", "moved_from_there_Å": 2.57, "initial-state_shift_in_r²SCAN_eV": 0.4, "of_which_the_change_from_the_perfect_film_eV": 0.63, "shift_with_the_hole_eV": {"r²SCAN": 1.04, "LAK": 1.19, "HSE06": 1.0}}, {"line": "In 3d of atom 63", "is": "a metal with a share of the trapped electrons", "neighbours": "O at 2.07, 2.19 and 2.27 Å; nearest metal In at 3.05 Å", "from_the_defect_Å": 4.07, "in_the_perfect_film": "O at 2.02, 2.06, 2.13, 2.18 and 2.38 Å; nearest metal In at 3.18 Å", "moved_from_there_Å": 0.54, "s_electrons_gained_in_r²SCAN": 0.15, "initial-state_shift_in_r²SCAN_eV": 0.46, "of_which_the_change_from_the_perfect_film_eV": 0.23, "shift_with_the_hole_eV": {"r²SCAN": -0.21, "LAK": -0.19, "HSE06": -0.24}}, {"line": "In 3d of atom 62", "is": "a metal with a share of the trapped electrons", "neighbours": "O at 2.11, 2.12, 2.15 and 2.35 Å; nearest metal In at 3.05 Å", "from_the_defect_Å": 4.42, "in_the_perfect_film": "O at 2.03, 2.10, 2.12, 2.15 and 2.20 Å; nearest metal In at 3.28 Å", "moved_from_there_Å": 0.3, "s_electrons_gained_in_r²SCAN": 0.07, "initial-state_shift_in_r²SCAN_eV": 0.49, "of_which_the_change_from_the_perfect_film_eV": 0.66, "shift_with_the_hole_eV": {"r²SCAN": -0.04, "LAK": -0.07, "HSE06": -0.07}}], "other_atoms_within_4_Å": {"columns": "the atom (and its neighbours), its distance from the defect in Å, its initial-state shift in r²SCAN, and the change in that from the perfect film, in eV", "rows": ["O 109 (In4) 2.34 -0.11 -0.18", "O 78 (In4) 2.46 -0.03 0.01", "In 28 (7 O, was 6 O) 2.60 -0.01 0.06", "In 3 (5 O) 2.66 0.13 0.41", "O 74 (In4) 2.80 0.19 -0.10", "In 44 (6 O) 2.83 0.28 0.16", "In 15 (5 O, was 4 O) 2.84 -0.20 -0.22", "In 68 (6 O) 2.86 -0.03 -0.01", "O 127 (In3) 2.86 -0.37 -0.02", "In 53 (5 O) 2.98 0.09 0.01", "O 114 (In4, was In3) 3.02 0.13 -0.29", "O 160 (In3) 3.15 -0.17 0.11", "O 97 (In4) 3.20 0.24 0.07", "O 179 (In4) 3.44 -0.19 -0.11", "O 90 (In4) 3.62 -0.12 0.00", "In 40 (6 O) 3.88 -0.64 -0.09", "O 88 (In4) 3.96 -0.43 -0.18", "O 95 (In3) 3.97 -0.54 -0.14", "O 154 (In4) 3.99 0.42 -0.01"]}, "initial-state_shifts_in_r²SCAN_of_the_cell's_107_O_other_than_a_hydroxyl's": {"mean_change_from_the_perfect_film_of_the_12_within_4_Å_eV": -0.07, "greatest_eV": {"here": 0.91, "at_the_same_sites_in_the_perfect_film": 0.82}, "number_over_+0.8_eV": {"here": 1, "at_the_same_sites_in_the_perfect_film": 1}}, "rough_addition_to_the_shifts_beside_the_defect_if_it_were_alone,_with_no_background_or_free_carriers,_as_a_point_charge_in_the_film's_calculated_static_permittivity_eV": -0.16, "mean_seconds_for_one_hole_on_16_vCPUs,_with_the_last_two_starting_from_r²SCAN's_orbitals": {"the start in PBEsol": 232, "r²SCAN": 336, "LAK": 551, "HSE06": 2084}, "run_times": ["r²SCAN ground state, with core levels and field gradients, in VASP, 2 runs (180 to 181 atoms): 506 to 787 s each on 16 vCPUs (Intel Xeon).", "single points with a core hole in r²SCAN, then LAK, then HSE06, in VASP, 3 runs (181 atoms): 2,792 to 3,791 s each on 16 vCPUs (AMD EPYC, Intel Xeon).", "LAK ground state, with core levels and field gradients, in VASP (181 atoms): 806 s on 16 vCPUs (AMD EPYC).", "HSE06 ground state, with core levels and field gradients, in VASP (181 atoms): 2,400 s on 16 vCPUs (AMD EPYC)."]}